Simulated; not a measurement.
{"formula": "SrAg3Al", "space_group": "Cmcm", "property": "relaxed structure and formation energy", "method": {"name": "r²SCAN", "program": "dft", "known_error": "On alloys and other crystals with few anions or none in our tests, it missed measured formation enthalpies by 0.05 eV per atom and volumes by 1.5% on average. Its competing phases and elements may have used any of our builds. Put on one zero, their energies agreed within 0.13 meV per atom in nine of ten, but about one magnetic run in fifty ended in another state."}, "notes": ["A learned potential took the relaxation's first steps, and DFT finished it. No distortion of lower symmetry was looked for, except any that an order of spins or orbitals brings, so the crystal may be unstable against one.", "The hull is built from a list of measured and predicted phases of these elements, in the same method. Most of those were relaxed by a learned potential and then loosely by DFT, which in a few left the potential's cell as it was.", "In our tests the cohesive energies of 22 transition metals missed by 0.4 eV per atom on average, and a compound carries its elements' errors in proportion.", "The states at the Fermi level are averaged over about 0.1 eV.", "A label such as Ag1 counts that element's sites, in the structure's order.", "The formation energy is relative to fcc Sr (ferromagnetic in r²SCAN, unlike the real metal; the moments lower that metal by about 8 meV per Sr atom), fcc Ag and fcc Al.", "Our list of phases has no other structure of this formula, so none was compared."], "caution": "Some of these results are doubtful; see the notes after them.", "values": {"formation_energy_eV_per_atom": -0.204, "energy_above_hull_meV_per_atom": 68, "cohesive_energy_eV_per_atom": 3.0, "band_gap_eV": 0.0, "states_at_fermi_level_per_eV_per_atom": 0.37, "unenhanced_sommerfeld_coefficient_mJ_per_K2_per_mol_of_atoms": 0.88, "density_g_per_cm3": 6.72, "volume_Å3_per_atom": 21.67, "magnetic_order": "none", "dimensions_of_bonding": 3, "is_polar": false, "nearest_neighbours_Å": {"Ag–Al": 2.7, "Sr–Ag": 3.21}, "neighbours": {"Sr": "12 Ag at 3.21 to 3.75 Å, 4 Al at 3.70 Å and 2 Sr at 3.98 Å", "Ag1": "2 Al at 2.71 Å, 6 Ag (2 at 2.77 and 4 at 3.14 Å) and 2 Sr at 3.24 Å", "Ag2": "2 Al at 2.70 Å, 5 Ag at 2.77 to 3.31 Å and 4 Sr (2 at 3.21, 1 at 3.43 and 1 at 3.66 Å)", "Al": "6 Ag (4 at 2.70 and 2 at 2.71 Å), 2 Al at 2.73 Å and 4 Sr at 3.70 Å [distorted icosahedron]"}, "lowest_mixture_of_other_formulas": [{"formula": "Sr2Ag6Al3", "space_group": "R-3c", "share_of_atoms": 0.733, "formation_energy_eV_per_atom": -0.286, "structure_is_by_analogy": true}, {"formula": "SrAg5", "space_group": "P6/mmm", "share_of_atoms": 0.133, "formation_energy_eV_per_atom": -0.181, "structure_is_from": "the Materials Project"}, {"formula": "SrAg2", "space_group": "Imma", "share_of_atoms": 0.133, "formation_energy_eV_per_atom": -0.287, "structure_is_from": "the Materials Project"}], "energy_above_that_mixture_meV_per_atom": 68}, "structure": {"cell": {"a": 6.232, "b": 12.754, "c": 5.453}, "sites": [["Sr", "4c", 0, 0.3861, 0.25], ["Ag", "4c", 0, 0.816, 0.25], ["Ag", "8g", 0.2341, 0.1423, 0.25], ["Al", "4a", 0, 0, 0]], "relaxed_in": "r²SCAN", "before_relaxation": {"source": "a calculated one from the Alexandria database", "space_group": "Cmcm", "cell": {"a": 6.325, "b": 12.84, "c": 5.491}, "sites": [["Sr", "4c", 0, 0.3864, 0.25], ["Ag", "4c", 0, 0.8168, 0.25], ["Ag", "8g", 0.2354, 0.1414, 0.25], ["Al", "4a", 0, 0, 0]]}}, "notes_on_the_results": {"notes": ["In a separate calculation of its elastic constants at 0 K, a strain lowered the structure's energy, so it came out mechanically unstable. These values are for it undistorted.", "No lower state came from starting with parallel spins."]}, "run_times": {"relaxation_and_ground_state": ["The learned potential PET-MAD, first guess at the structure, which DFT may not use (10 atoms): 14 s on 4 vCPUs (Intel Xeon).", "r²SCAN single point, 5 runs (10 atoms): from 11 s (160 k-points, spin-polarised, light settings) to 25 s (420 k-points) on 4 vCPUs (Intel Xeon), summing to 82 s.", "r²SCAN relaxation (10 atoms, 200 k-points, 5 steps): 11 s on 16 vCPUs (Intel Xeon).", "r²SCAN single point with band energies (10 atoms, 216 k-points, bands at 179 k-points): 5 s on 16 vCPUs (AMD EPYC).", "Together these used 11 vCPU-minutes."]}}